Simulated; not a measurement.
{"formula": "TiSb", "space_group": "P2_13", "property": "orbital make-up of the electronic states", "method": {"name": "r²SCAN, with Löwdin's projections of the states", "program": "our DFT code", "known_error": "In our tests on 61 crystals, our DFT code and VASP agreed within 0.05 eV on a centre and 1 point on a share nine times in ten, but another choice of orbitals often changes a share by 10 to 60% of itself, and typically moves a centre by 0.1 eV, or by 0.3 for an early metal's d and 0.7 for a metal's p."}, "notes": ["Our DFT code projects the states on free atoms' orbitals, made orthogonal by Löwdin's method, and our own script averages over energy, so counts and shares are approximate.", "A shell's centre is the mean energy of the middle 80% of its filled states, over all its element's atoms, and its marks are the means around their 10% and 90% points. Its count includes its share of the bonds, so a formally empty shell has one too.", "Energies are from the Fermi level, and states are counted down to −17 eV. A shell may have gaps between its marks, so its centre is a mean and needn't be a level. Weight in a distant band can pull a mark far out, and the centre too.", "Densities of states are of both spins, and are converged to about 5%, except beside narrow peaks and in dips. Those at the Fermi level are averaged over about 0.1 eV, so beside a steep edge they take in its tail.", "The rest of the states lies in shells that aren't named, such as most elements' outer s, or in no orbital, as between the atoms. Most metals' empty p shells aren't projected on, so their neighbours' counts and shares take in part of that weight.", "These states are calculated without spin–orbit coupling, which would split Sb 5p."], "values": {"filled_shells": {"Ti 3d": {"electrons_per_atom": 3.1, "centre_eV": -1.64, "lower_mark_eV": -5.2, "upper_mark_eV": -0.3}, "Sb 5s": {"electrons_per_atom": 1.6, "centre_eV": -9.96, "lower_mark_eV": -11.8, "upper_mark_eV": -5.5}, "Sb 5p": {"electrons_per_atom": 3.6, "centre_eV": -3.62, "lower_mark_eV": -6.7, "upper_mark_eV": -1.3}}, "states_at_the_fermi_level_per_eV_per_atom": 0.53, "mean_states_per_eV_per_atom_in_ranges_from_the_fermi_level": {"−1.5 to 0 eV": 0.76, "−0.3 to 0 eV": 0.56, "0 to 0.3 eV": 0.5, "0 to 1.5 eV": 0.95}, "shares_at_the_fermi_level_percent": {"Ti 3d": 85, "Sb 5p": 10, "Sb 5s": 1, "the rest": 5}, "states_at_the_fermi_level_per_eV_per_atom_of_its_element": {"Ti 3d": 0.89, "Sb 5s": 0.011, "Sb 5p": 0.1}}, "structure": {"cell": {"a": 5.393}, "sites": [["Ti", "4a", 0.109, 0.109, 0.109], ["Sb", "4a", 0.4079, 0.4079, 0.4079]], "relaxed_in": "r²SCAN", "starting_structure": "a calculated one from the Open Quantum Materials Database"}, "ground_state": {"method": "r²SCAN", "program": "our DFT code", "energy_above_hull_meV_per_atom": 34, "magnetic_order": "none"}, "notes_on_the_results": {"notes": ["Within 1.5 eV of the Fermi level the density of states, per eV and atom and averaged over about 0.1 eV, is highest (1.41) at +1.15 eV. Within 1.5 eV of the Fermi level it is lowest (0.48) at +0.15 eV.", "The remaining notes are on the crystal's structure and ground state.", "The crystal lies 34 meV per atom above another structure of this formula, a measured one (COD 1531830) in space group P6_3/mmc."]}, "run_times": {"this_property": ["Our DFT code, r²SCAN single point with density of states (8 atoms, 7×7×7 k-mesh, 12×12×12 k-mesh for the density of states): 34 s on 4 vCPUs (AMD EPYC)."]}}